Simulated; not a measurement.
{"formula": "Ni9CuGa2", "space_group": "P4/mmm", "property": "plasma frequency and Fermi velocity", "method": {"name": "r²SCAN", "program": "The DFT code and BoltzTraP2 26.3.1", "known_error": "In our tests on 28 metals, its plasma frequencies missed the measured ones by 13% in the median and were mostly too high, most of all in the magnets Fe and FeSn, at 1.7 and 2.6 times the measured."}, "notes": ["BoltzTraP2 interpolated the bands from 980 irreducible k-points. The sums over the Fermi surface are at 300 K, without spin–orbit coupling. The plasma frequency is Drude's, unscreened. All electrons are taken to have one mean free path λ, which isn't calculated. Correlations that make electrons heavier are left out.", "These are the figures of the magnetic order that is given, and can change much with that order.", "The remaining notes are on the crystal's structure and ground state.", "r²SCAN can give a metal moments that are too large, or that the real one lacks, and can choose the wrong order."], "values": {"plasma_frequency_eV": 4.13, "rms_fermi_velocity_1e5_m_per_s": 3.32, "resistivity_times_mean_free_path_1e-16_ohm_m2": 11.9, "lowest_plasma_frequency_eV": 3.77, "highest_plasma_frequency_eV": 4.3, "resistivity_times_mean_free_path_along_best_axis_1e-16_ohm_m2": 10.7, "resistivity_times_mean_free_path_along_worst_axis_1e-16_ohm_m2": 15.3, "spin_polarisation_of_current_percent": 45}, "structure": {"cell": {"a": 3.531, "c": 10.548}, "sites": [["Ni", "1a", 0, 0, 0], ["Ni", "2e", 0, 0.5, 0.5], ["Ni", "2g", 0, 0, 0.3324], ["Ni", "4i", 0, 0.5, 0.1641], ["Cu", "1c", 0.5, 0.5, 0], ["Ga", "2h", 0.5, 0.5, 0.3314]], "relaxed_in": "r²SCAN", "starting_structure": "a calculated one from the Alexandria database"}, "ground_state": {"method": "r²SCAN", "program": "dft", "energy_above_hull_meV_per_atom": 27, "magnetic_order": "ferromagnetic"}, "notes_on_the_results": {"notes": ["The plasma frequency is 4.30 eV in the ab plane and 3.77 along c, with a root mean square of 4.13.", "The resistivity times λ is 10.7 × 10⁻¹⁶ Ω m² in the ab plane and 15.3 along c, with a harmonic mean of 11.9.", "The mean plasma frequency is 3.52 eV for the majority spin and 2.16 eV for the minority spin, which add in squares. In these sums the two spins have 0.14 and 0.51 states per eV and atom, with root-mean-square velocities of 6.02 and 1.96 × 10⁵ m/s. With one relaxation time, the current's spin polarisation is 45%, in favour of the majority spin."]}, "run_times": {"this_property": ["r²SCAN single point with band energies, 9 runs (12 atoms, 726 k-points, spin-polarised): from 21 s (bands at 72 k-points) to 58 s (bands at 327 k-points) on 16 vCPUs (AMD EPYC), summing to 6.2 min.", "BoltzTraP2, band interpolation and Boltzmann transport, 4 runs (12 atoms, 23 bands): from 13 s (72 irreducible k-points) to 25 s (980 irreducible k-points) on 4 vCPUs (AMD EPYC), summing to 69 s.", "Together these used 1.7 vCPU-hours."]}}